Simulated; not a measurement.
{"formula": "KMgRuCl6", "space_group": "P312", "property": "magnetic ground state among collinear orders", "method": {"name": "r²SCAN+rVV10", "program": "dft", "known_error": "On insulators without a U in our tests, it told rightly whether a magnet has a net moment or is an antiferromagnet in 124 of 135, missed measured ordered moments by 0.4 μB on average, and gave an order to 9 of 22 that really have none. Its competing phases and elements may have used any of our builds. Put on one zero, their energies agreed within 0.13 meV per atom in nine of ten, but about one magnetic run in fifty ended in another state."}, "notes": ["The moments are spins alone, and a site's is that within a sphere whose radius is about 0.4 of its atom's shortest bond. That holds only a third to three quarters of a 4d or 5d ion's spin.", "Without a U, the gap in r²SCAN+rVV10 of a compound with moments on an open d shell can be several times too narrow."], "caution": "Some of these results are doubtful; see the notes after them.", "values": {"magnetic_order": "antiferromagnetic", "kind_of_order_is_decided_in_this_method": false, "net_moment_μB_per_formula_unit": 0.0, "site_moments_μB": {"Ru": [0.73, -0.73]}, "list_of_orders_from_another_structure_or_filling": [{"order": "the ground state's order (spins opposed in 2/3 of the Ru–Ru pairs at 6.27 Å and half at 6.86 Å)", "energy_meV_per_magnetic_atom": -158}, {"order": "spins opposed in 2/3 of the Ru–Ru pairs at 6.27 Å and all at 6.86 Å", "energy_meV_per_magnetic_atom": -151}, {"order": "spins opposed in 2/3 of the Ru–Ru pairs at 6.27 Å and none at 6.86 Å", "energy_meV_per_magnetic_atom": -151}, {"order": "parallel spins", "energy_meV_per_magnetic_atom": 0}]}, "structure": {"cell": {"a": 6.279, "c": 6.85}, "sites": [["K", "1a", 0, 0, 0], ["Mg", "1d", "1/3", "2/3", 0.5], ["Ru", "1f", "2/3", "1/3", 0.5], ["Cl", "6l", 0.3731, 0.014, 0.2983]], "relaxed_in": "r²SCAN+rVV10", "starting_structure": "a calculated one from the Alexandria database"}, "ground_state": {"method": "r²SCAN+rVV10", "program": "dft", "energy_above_hull_meV_per_atom": 29}, "notes_on_the_results": {"notes": ["By their coarse meshes of k-points, the list's energies can be several meV off.", "The magnetic order is undecided, since the lowest states are too close to rank with confidence. One of them has a net moment of 1.0 μB per formula unit, and the values are for another. Spins are opposed in 2/3 of the Ru–Ru pairs at 6.28 Å and in half at 6.85 Å. With its spins parallel, the net moment is 1.00 μB per formula unit, which counts the spin outside the spheres too.", "This is the lowest state found from eight collinear starts. The list's distances and energies, per Ru, are from rougher runs with fewer k-points, on the structure to which parallel spins first relaxed. With the two compared states relaxed and with the full k-points, this state lies 0.7 meV per Ru below parallel spins. The list leaves out further states, from +5.8 up. In the list, the state at 0 is a metal.", "Parallel spins gain 168 meV per Ru on leaving the crystal's symmetry, under which the electrons share a degenerate level's orbitals equally. That comes from filling some of those orbitals rather than others, together with the distortion, and mostly from the filling if the atoms hardly move. The comparison of the orders allows for it.", "In its magnetic order, a distortion strains the crystal by up to 0.4% and shifts atoms by up to 0.03 Å, which is averaged out in the structure that is given.", "The list is from before parallel spins gained 168 meV per Ru, so its differences hold much of that gain, and aren't couplings of the spins.", "The ground state leaves out spin–orbit coupling, which is strong on Ru, and can change or remove the moments, and with them the order and any gap."]}}